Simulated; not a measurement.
{"formula": "La2Fe3Ni", "space_group": "R-3m", "property": "magnetic ground state among collinear orders", "method": {"name": "r²SCAN", "program": "dft", "known_error": "On metals of V to Ni other than oxides and halides in our tests, it told rightly whether a magnet has a net moment or is an antiferromagnet in 82 of 96, made strong magnets' net moments 14% too large on average, and gave moments to 13 of 22 that have no magnetic order. Its competing phases and elements may have used any of our builds. Put on one zero, their energies agreed within 0.13 meV per atom in nine of ten, but about one magnetic run in fifty ended in another state."}, "notes": ["The moments are spins alone, and a site's is that within a sphere whose radius is about 0.4 of its atom's shortest bond.", "r²SCAN puts the magnetic metals Cr, Fe and Co too low in energy beside many of their compounds, so one that has been made can seem unstable, most of all where that element is among its competing phases.", "Plain r²SCAN's moments in the antiferromagnetic metals that we tested were about right where the measured ones are large, but 1 to 2 μB too high where those are about 2 μB or less. Plain r²SCAN also gives moments, small or large, to many metals that have no magnetic order."], "caution": "Some of these results are doubtful; see the notes after them.", "values": {"magnetic_order": "antiferromagnetic", "kind_of_order_is_decided_in_this_method": true, "net_moment_μB_per_formula_unit": 0.0, "site_moments_μB": {"La": [0.12, -0.12], "Fe": [2.71, -2.71]}, "list_of_orders": [{"order": "the ground state's order (spins opposed in none of the Fe–Fe pairs at 2.61 Å, none at 4.52 Å and all at 4.76 Å)", "energy_meV_per_magnetic_atom": -15.2}, {"order": "parallel spins", "energy_meV_per_magnetic_atom": 0}, {"order": "spins opposed in 1/3 of the Fe–Fe pairs at 2.61 Å, 2/3 at 4.52 Å and 1/3 at 4.76 Å", "energy_meV_per_magnetic_atom": 71}, {"order": "spins opposed in 1/3 of the Fe–Fe pairs at 2.61 Å, 2/3 at 4.52 Å and 2/3 at 4.76 Å", "energy_meV_per_magnetic_atom": 99}]}, "structure": {"cell": {"a": 5.193, "c": 13.714}, "sites": [["La", "6c", 0, 0, 0.3763], ["Ni", "3a", 0, 0, 0], ["Fe", "9d", 0.5, 0, 0.5]], "relaxed_in": "r²SCAN", "starting_structure": "a guess, made by putting other elements into a known structure and scaling its cell"}, "ground_state": {"method": "r²SCAN", "program": "dft", "energy_above_hull_meV_per_atom": 238}, "notes_on_the_results": {"notes": ["By their coarse meshes of k-points, the list's energies can be several meV off.", "Spins are parallel out to 4.50 Å, and opposed in all of the Fe–Fe pairs at 4.81 Å and in none at 5.19 Å. The spins form alternating (001) layers, 4.6 Å apart.", "This is the lowest state found from ten collinear starts. The list's distances and energies, per Fe, are from rougher runs with fewer k-points, on the structure relaxed from parallel spins. With the two compared states relaxed and with the full k-points, this state lies 20 meV per Fe below parallel spins. The list leaves out further states, from +184 up."]}}